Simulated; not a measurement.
{"formula": "BaZnGa", "space_group": "Imm2", "property": "Bader charges", "method": {"name": "r²SCAN, with Bader's analysis of the density", "program": "our DFT code", "known_error": "In our tests on over 100 crystals, our DFT code's and VASP's mean charges of an element differed by 0.01 e in the median, and by about 0.3 e at most, in perchlorates, where our DFT code's match a calculation with all the electrons."}, "notes": ["A Bader charge is not an oxidation state: in a salt it's usually smaller, and in an alloy it also counts how the atoms share the space.", "Our own script averages the atoms' charges, and gives any maximum of the density on a bond between two like atoms of a non-metal or metalloid to those atoms.", "Electrons between the atoms, as in an electride, count as an atom's unless the density has a maximum there."], "structure": {"cell": {"a": 4.808, "b": 8.16, "c": 8.046}, "sites": [["Ba", "2a", 0, 0, 0], ["Ba", "2b", 0, 0.5, 0.0919], ["Zn", "4d", 0, 0.2001, 0.3842], ["Ga", "4d", 0, 0.3242, 0.7181]], "relaxed_in": "r²SCAN", "starting_structure": "a calculated one from the Alexandria database"}, "values": {"mean_charges_e": {"Ba": 1.14, "Zn": -0.44, "Ga": -0.7}, "mean_basin_volumes_Å3": {"Ba": 28.0, "Zn": 24.1, "Ga": 26.8}}, "ground_state": {"method": "r²SCAN", "program": "our DFT code", "energy_above_hull_meV_per_atom": 42, "magnetic_order": "none"}, "run_times": {"this_property": ["Our DFT code, r²SCAN single point with Bader charges (6 atoms, 576 k-points): 34 s on 4 vCPUs (AMD EPYC)."]}}